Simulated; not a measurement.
{"formula": "Mg8NiCu2", "space_group": "C2/m", "property": "optical response and colour of a metal", "method": {"name": "r²SCAN", "program": "dft", "known_error": "In our tests on 21 metals, its reflectance near 633 nm missed the measured one by 4 percentage points in the median, but by 19 to 28 in copper, TiN and AuAl₂, and in an earlier test by 38 in VN."}, "notes": ["The spectrum is that of independent particles, without local fields or spin–orbit coupling. The free electrons' damping isn't calculated, but taken as 0.1 eV. The transitions between bands are smeared by 0.1 eV, and their lifetimes, which would smooth peaks and dips, are left out.", "A reflectance is a flat surface's at normal incidence, and the colour is that of its mirror reflection in daylight. They and ε are means over polarisations. The film is free-standing and has that mean ε, and the sunlight is AM1.5G. The sphere is far smaller than the wavelength, and a value for a range is a mean over photon energy.", "The lowest plasmon is taken as the first energy at which ε₁ rises through zero with an ε₂ under 2, or under 5 if that zero is sharp. The strongest peak of energy loss can lie far higher. Over 8 eV ε₁ often grazes zero, so the plasmon can be many eV wide, and another zero could have counted. Its energy hasn't been tested against measurement."], "values": {"unscreened_plasma_energy_of_free_electrons_eV": 6.05, "least_unscreened_plasma_energy_over_polarisations_eV": 5.29, "polarisation_of_plasmon_and_onset": "in the direction in which the crystal conducts best", "lowest_plasmon_eV": 11.76, "interband_onset_eV": null, "reflectance_percent": {"450 nm": 77, "550 nm": 77, "633 nm": 78, "650 nm": 78}, "permittivity_at_633_nm": {"ε1": -23, "ε2": 21}, "interband_ε2": {"0.5 eV": 108, "0.75 eV": 47, "1 eV": 27, "1.25 eV": 24, "1.5 eV": 26, "2 eV": 19, "3 eV": 6.7, "5 eV": 1.9}, "plasmonic_quality_−ε1/ε2_at_633_nm": 1.1, "colour_CIELAB": {"L*": 91, "a*": 0, "b*": 1, "C*": 1}, "sunlight_absorbed_by_an_opaque_piece_percent": 21, "daylight_through_a_10_nm_film_percent": 21, "width_of_hyperbolic_range_eV": 0.0, "absorption_of_a_small_sphere_in_water_um2_per_um3": {"400 to 700 nm": 11, "700 to 1350 nm": 3.3}, "mean_interband_ε2_from_800_to_2500_nm": 39}, "structure": {"cell": {"a": 14.966, "b": 4.517, "c": 6.374, "beta": 112.06}, "sites": [["Mg", "4i", 0.1005, 0, 0.4378], ["Mg", "4i", 0.1637, 0, 0.9386], ["Mg", "4i", 0.3111, 0, 0.73], ["Mg", "4i", 0.4767, 0, 0.2168], ["Ni", "2a", 0, 0, 0], ["Cu", "4i", 0.3186, 0, 0.3195]], "relaxed_in": "r²SCAN", "starting_structure": "a calculated one from the Alexandria database"}, "ground_state": {"method": "r²SCAN", "program": "dft", "energy_above_hull_meV_per_atom": 68, "magnetic_order": "none"}, "notes_on_the_results": {"notes": ["The free electrons' plasma energy is 6.05 eV (6.5 at 6° from c, 6.3 along b and 5.3 nearly perpendicular to the bc plane). The plasmon is given for light polarised in the direction in which the crystal conducts best. With the transitions between bands, the lowest plasmon lies at 11.76 eV, where that polarisation's ε₁ rises through zero and ε₂, with the free electrons' part, is 0.41.", "For light polarised in the direction in which the crystal conducts best, the ε₂ of the transitions between bands is already over 1 at 0.3 eV, the lowest energy that is looked at, so no onset is given. A clear window, in which it stays under 1 just above the plasmon, is looked for only where the plasmon lies under 5 eV.", "At 633 nm, depending on the polarisation, the reflectance runs from 76 to 80%, a contrast of 4 points.", "The absorption of a small sphere of it in water has no strong, clear peak between 0.5 and 5 eV, but rises to 255 μm² per μm³ by 5 eV. The sphere's plasmon needs ε₁ near −3.5 and a small ε₂."]}, "run_times": {"this_property": ["r²SCAN single point with independent-particle optics (11 atoms, 320 k-points, 80-point k-mesh for the optics, 134 bands, k·p interpolation between the k-points): 38 s on 16 vCPUs (AMD EPYC)."]}}